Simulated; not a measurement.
{"step": "Al(CH3)2Cl* → Al(CH3)Cl* + CH3*", "face": "Rh(100)", "about": "Part of a network of reactions for the thermal atomic layer deposition of Rh on itself. The slab was cut from the crystal at rev-vdW-DF2's lattice (a = 3.811 Å), and is 7.6 Å thick, with its lowest 60% of atoms held. In rev-vdW-DF2 its surface energy is 14% above that of the lowest face that was tried, (111). In rev-vdW-DF2's tests of this slab with Cl, CO and an adatom, a finer k-mesh than the energies' moved an energy of adsorption by up to 0.01 eV (0.6%), a wider cell (where the site was the same) by 0.007 eV (0.4%), and more held layers by 0.02 eV (1.1%), where the percentages are of those energies' mean size.", "method": "Plane-wave PAW DFT in our DFT code. rev-vdW-DF2 made the structures and vibrations, from starts that learned potentials proposed, and r²SCAN+rVV10, optB88-vdW and RPBE are single points on those structures. optB88-vdW is close kin to rev-vdW-DF2, so their agreement shows little, and RPBE has no dispersion, so it binds large fragments too weakly. A star marks what is adsorbed. Each fragment is alone in its cell on a clean face, where a film that grows is crowded and rough. Energies are electronic, with no zero-point energy unless they say so. The slab is Rh80, with its lowest 48 atoms held, in a cell of 1.16 nm² by 25 Å, with a dipole correction. Its k-mesh is 2×2 shifted for structures and 3×3 for energies, which are extrapolated from a Gaussian smearing of 0.2 eV. Each energy had a search for lower electronic states. rev-vdW-DF2's also tested for a magnet, and the other methods have spin only where it found one. Wavenumbers are with the slab held still, so by the reduced mass the stretch of a bond to one of its atoms is too low, by up to about half where that atom is much the lighter. Reactants and products are each at their lowest found, and apart, from runs that aren't among those timed here. For a metal complex that any cycle doses, a whole silane, H2, O2, O3 and N2O, that is only among the forms in which it lands from the gas. Free molecules and solids were relaxed in rev-vdW-DF2 too, in cells and meshes of their own, and each method has one cutoff for them and the slab. Atoms count as bonded within 1.22 times the sum of their covalent radii plus 0.1 Å, and hollows of different stacking aren't told apart.", "search": "The learned potential PET-MAD began 18 scans and 40 guesses with the bonds half made, and refined the lowest, which it also tried at 24 other places. Another learned potential climbed from 32 copies of the lowest tops. DFT tried 2 of the lowest paths, and a lower one may exist. Moves between sites and conformers are taken to be faster than the step. One calculator jumped between all these structures, which is the likely cause of any warning on its trajectory's energy.", "known_errors": ["Against 15 barriers of small molecules on Ru, Rh, Ir and NiAl, derived from measurements (three are those of functionals that match molecular beams, one of them RPBE), the mean absolute error was 0.41 eV (46% of the mean size) in rev-vdW-DF2, 0.50 (55%) in r²SCAN+rVV10, 0.35 (39%) in optB88-vdW and 0.16 (18%) in RPBE. On average rev-vdW-DF2 put the 7 from the gas 0.56 eV (77%) too low, the 5 splittings on the surface 0.29 eV (31%) too low and the 3 recombinations 0.28 eV (22%) too high. In rev-vdW-DF2, 29 differences between them of over 0.2 eV (0.87 on average) were 58% off, and 86% had the right sign. So rev-vdW-DF2 missed our pass mark (0.2 eV and 25%, with differences under 50% off and 85% right in sign). RPBE met it. Trends between faces are barely tested. No measured case had a halogen, a precursor or a large ligand, or was on Mo or a silicide.", "In all 26 whole reactions that were checked against tabulated enthalpies (of metal halides, carbonyls and RuO₄), all four methods put the way from the gaseous precursor to the film too far uphill, by a mean 1.6 to 1.9 eV a molecule (47% to 57% of the mean size). Their spread doesn't show this error, and how it's shared among the steps is unknown.", "A random 162 steps were searched again on PET-MAD alone, about three times as hard and from another seed. In rev-vdW-DF2 its top was over 0.1 eV lower (about 14% of a typical barrier) in 24, and that much higher in 11. Only 10 of the lower ones were converged saddles that lead to the products, and those were at most 0.5 eV lower.", "As a test of the program alone, VASP made r²SCAN+rVV10 single points on the same structures for 1099 steps of smaller fragments without spin. Its barriers differed from our DFT code's by a mean 0.004 eV (0.6% of their mean size), and by at most 0.03."], "outcome": "The top is a saddle that was converged on DFT's forces, with a negative curvature along its mode. DFT relaxations from its two sides gave the structures before and after it. Those could stop at 0.05 eV/Å, so either may be a shelf and no true minimum. The saddle's mode hardly changes the reacting Al–C distance, so it's mainly another motion, such as a turn, a slide or an approach to the slab.", "top_above_the_reactants_eV": {"rev-vdW-DF2": 0.01, "r²SCAN+rVV10": 0.03, "optB88-vdW": -0.01, "RPBE": -0.03, "range": "0.06 eV, of values near zero (0.04 eV without RPBE)"}, "top_above_the_free_molecule_eV": {"rev-vdW-DF2": -2.23, "r²SCAN+rVV10": -2.69, "optB88-vdW": -2.16, "RPBE": -0.84, "range": "1.85 eV, 93% of their mean size (0.53 eV without RPBE)", "signs": "agree"}, "reaction_energy_eV": {"rev-vdW-DF2": -0.38, "r²SCAN+rVV10": -0.35, "optB88-vdW": -0.37, "RPBE": -0.44, "range": "0.09 eV, 23% of their mean size (0.03 eV without RPBE)", "signs": "agree"}, "rates": {"about": "By transition-state theory, at kT/h over the highest in free energy of the top and the two sides, with no tunnelling, diffusion or count of equivalent paths. Where two fragments meet, a constant is per site, and is to be multiplied by both coverages. The adsorbate's atoms vibrate harmonically on a rigid slab, with imaginary modes and those under 50 cm⁻¹ raised to that, which understates the entropy of what is loosely bound.", "°C": [200, 300, 400], "forward": {"rev-vdW-DF2_zero_point_change_to_the_top_eV": 0.0, "rev-vdW-DF2_prefactor_over_the_top_at_300_°C_per_s": "3.2e+12", "log10_rate_constant_per_s": {"rev-vdW-DF2": [12.5, 12.5, 12.5], "r²SCAN+rVV10": [12.2, 12.3, 12.3], "optB88-vdW": [12.6, 12.6, 12.6], "RPBE": [12.9, 12.8, 12.8], "range": [0.7, 0.5, 0.5], "range_without_RPBE": [0.4, 0.3, 0.3]}}, "backward": {"rev-vdW-DF2_zero_point_change_to_the_top_eV": 0.01, "rev-vdW-DF2_prefactor_over_the_top_at_300_°C_per_s": "1.6e+12", "log10_rate_constant_per_s": {"rev-vdW-DF2": [7.9, 8.6, 9.2], "r²SCAN+rVV10": [8.1, 8.8, 9.3], "optB88-vdW": [8.2, 8.9, 9.4], "RPBE": [7.8, 8.6, 9.1], "range": [0.4, 0.3, 0.3], "range_without_RPBE": [0.3, 0.3, 0.2]}}, "from_the_gas": {"about": "Of an ideal gas that is trapped at every collision, and then either leaves or takes this step, on 15 sites a nm².", "collisions_per_site_and_s_at_10_Pa": [8400.0, 7600.0, 7000.0], "log10_chance_per_collision": {"rev-vdW-DF2": [0.0, 0.0, 0.0], "r²SCAN+rVV10": [0.0, 0.0, 0.0], "optB88-vdW": [0.0, 0.0, 0.0], "RPBE": [0.0, 0.0, -0.1], "range": [0.0, 0.0, 0.1], "range_without_RPBE": [0.0, 0.0, 0.0]}}}, "in_rev-vdW-DF2": {"apart": {"Al(CH3)2Cl*": "Al to 4 Rh; C to 1 Rh (×2); Cl to 1 Rh", "Al(CH3)Cl*": "Al to 4 Rh; Cl to 2 Rh", "CH3*": "C to 2 Rh; H to 1 Rh"}, "along_the_path": {"before": {"eV_against_the_top_on_the_structures_mesh": -0.01, "parting_Al1–C2_Å": 2.35, "bonded": "Al to 4 Rh; C to 1 Rh (×2); Cl to 1 Rh"}, "top": {"eV_against_the_top_on_the_structures_mesh": 0.0, "parting_Al1–C2_Å": 2.39, "bonded": "Al to 4 Rh; C to 1 Rh; Cl to 1 Rh"}, "after": {"eV_against_the_top_on_the_structures_mesh": -0.31, "parting_Al1–C2_Å": 3.13, "bonded": "Al to 4 Rh; C to 2 Rh; H to 1 Rh; Cl to 1 Rh"}}, "at_the_top": {"bonds_to_the_slab_Å": {"Al1–Rh(s)": [2.46, 2.53, 2.58, 2.7], "C2–Rh(s)": [2.14], "Cl10–Rh(s)": [2.51]}, "own_bonds_Å": {"Al1–C2": 2.39, "Al1–C6": 2.0, "Al1–Cl10": 2.26}, "bader_charge_e": 0.57, "bader_charges_e": {"Al1": 2.16, "C2": -0.32, "C6": -0.68, "Cl10": -0.67}, "work_function_eV": {"clean": 5.37, "with_it": 4.94}, "d_band_centre_of_the_bonded_atoms_when_clean_eV": -1.69, "largest_move_of_a_slab_atom_Å": 0.16, "wavenumbers_cm-1": "50i 59 81 96 106 147 151 181 182 210 245 367 422 548 590 617 656 714 1160 1210 1341 1353 1364 1399 2809 2824 2915 2946 2987 3021", "structure_Å": "Al1 0.00 0.00 1.75; C2 -1.60 1.71 2.23; H3 -2.61 1.37 2.47; H4 -1.54 2.80 2.31; H5 -0.94 1.35 3.06; C6 -0.79 -1.52 2.78; H7 -1.39 -2.30 2.26; H8 -1.45 -1.09 3.55; H9 0.05 -2.06 3.25; Cl10 1.77 1.10 2.60; Rh(s) 1.48 -1.42 -0.01; Rh(s) 1.50 1.32 0.11; Rh(s) -1.27 -1.45 0.10; Rh(s) -1.29 1.34 0.14"}}, "notes": ["In RPBE the top lies below the reactants or the products, so the barrier is only the rise to the higher of those."], "doubts": ["Some of these results are doubtful; see the notes after them."], "notes_on_the_results": {"doubts": ["On PET-MAD the molecule broke as it landed in 107 of 112 tries, so it probably also has a faster way to split than this one."]}, "run_times": ["a search for a fragment's poses with the learned potential PET-MAD (90 atoms): 2,273 s on 16 vCPUs (Intel Xeon).", "a search for a step's saddles with the learned potential PET-MAD (90 atoms): 3,040 s on 16 vCPUs (Intel Xeon).", "rev-vdW-DF2 search for a saddle and its ends in our DFT code, with the learned potential PET-MAD choosing the steps, 2 runs (90 atoms): 580 to 740 s each on 16 vCPUs (Intel Xeon).", "rev-vdW-DF2 relaxation of a slab in our DFT code (80 atoms): 67 s on 16 vCPUs (Intel Xeon).", "rev-vdW-DF2 single point on a slab in our DFT code, with a search for lower electronic states, 3 runs (80 to 90 atoms): 36 to 1,233 s each on 16 vCPUs (AMD EPYC, Intel Xeon).", "r²SCAN+rVV10 single point on a slab in our DFT code, with a search for lower electronic states, 2 runs (80 to 90 atoms): 157 to 211 s each on 16 vCPUs (AMD EPYC).", "optB88-vdW single point on a slab in our DFT code, with a search for lower electronic states, 2 runs (80 to 90 atoms): 99 to 129 s each on 16 vCPUs (Intel Xeon).", "RPBE single point on a slab in our DFT code, with a search for lower electronic states, 2 runs (80 to 90 atoms): 111 to 153 s each on 16 vCPUs (Intel Xeon).", "searches for saddles and their ends with a learned potential, and not DFT (90 atoms): 34 s on one shared H100.", "rev-vdW-DF2 force constants of an adsorbate by finite differences in our DFT code, 2 runs (90 atoms): 900 to 2,121 s each on 16 vCPUs (Intel Xeon)."]}